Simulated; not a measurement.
{"series": "Ions by the loss of Cl from MoO2ClX, in the gas", "what_changes": "the ligand X", "about": "These values are gathered from the members' own records, and the series may have further members that aren't given here. A pair of members is compared in the methods that have both. The methods disagree on it if two put it in opposite orders, each by more than any stated margin, and it's otherwise too close to tell if one is within that margin. Signs are counted likewise. A percentage is null where the mean size is within the margin. Agreement between methods doesn't show that they're right.", "quantities": [{"quantity": "the threshold at 0 K of dissociative attachment, with the electron on what is lost, in eV", "methods_and_checks": ["A threshold is the least energy that an electron has to bring for the parts at rest, with no barrier or resonance calculated, and a negative one means that the step gives out energy. Single points in PySCF, in a triple-zeta basis with diffuse functions (quadruple zeta for CCSD(T)), on ωB97X-D3(BJ) structures, with a shared spin–orbit shift and, unless the value is vertical, zero-point energy. A member may never have been made. Each ion has the lowest form that any start reached. Other isomers weren't searched for, and may lie lower. Thresholds of attachment aren't checked against measurements."], "members": [{"member": "e⁻ + MoO2HCl → MoO2H + Cl⁻ (X = H)", "ωB97M-V": 0.83, "PBE0-D3(BJ)": 0.94, "r²SCAN-D4": 1.02, "B2GP-PLYP-D3(BJ)": 1.09, "CCSD(T)": 0.99}, {"member": "e⁻ + MoO2MeCl → MoO2Me + Cl⁻ (X = Me)", "ωB97M-V": 0.87, "PBE0-D3(BJ)": 0.99, "r²SCAN-D4": 1.07, "B2GP-PLYP-D3(BJ)": 1.14, "CCSD(T)": 1.02}, {"member": "e⁻ + MoO2EtCl → MoO2Et + Cl⁻ (X = Et)", "note": "MoO2Et has 1 further Mo–H contact at a bonding distance (2.01 Å).", "ωB97M-V": 0.64, "PBE0-D3(BJ)": 0.75, "r²SCAN-D4": 0.84, "B2GP-PLYP-D3(BJ)": 0.95, "CCSD(T)": 0.8}, {"member": "e⁻ + MoO2FCl → MoO2F + Cl⁻ (X = F)", "ωB97M-V": 0.57, "PBE0-D3(BJ)": 0.73, "r²SCAN-D4": 0.86, "B2GP-PLYP-D3(BJ)": 0.88, "CCSD(T)": 0.71}, {"member": "e⁻ + MoO2ClBr → MoO2Br + Cl⁻ (X = Br)", "ωB97M-V": 0.52, "PBE0-D3(BJ)": 0.69, "r²SCAN-D4": 0.81, "B2GP-PLYP-D3(BJ)": 0.86, "CCSD(T)": 0.67}, {"member": "e⁻ + MoO2ClI → MoO2I + Cl⁻ (X = I)", "ωB97M-V": 0.53, "PBE0-D3(BJ)": 0.7, "r²SCAN-D4": 0.82, "B2GP-PLYP-D3(BJ)": 0.88, "CCSD(T)": 0.68}, {"member": "e⁻ + MoO2Cl(NH2) → MoO2(NH2) + Cl⁻ (X = NH2, amido)", "ωB97M-V": 0.61, "PBE0-D3(BJ)": 0.76, "r²SCAN-D4": 0.86, "B2GP-PLYP-D3(BJ)": 0.92, "CCSD(T)": 0.74}, {"member": "e⁻ + MoO2Cl(NMe2) → MoO2(NMe2) + Cl⁻ (X = NMe2, dimethylamido)", "ωB97M-V": 0.67, "PBE0-D3(BJ)": 0.82, "r²SCAN-D4": 0.91, "B2GP-PLYP-D3(BJ)": 1.0, "CCSD(T)": 0.81}, {"member": "e⁻ + MoO2Cl(NEtMe) → MoO2(NEtMe) + Cl⁻ (X = NEtMe, ethylmethylamido)", "ωB97M-V": 0.66, "PBE0-D3(BJ)": 0.81, "r²SCAN-D4": 0.89, "B2GP-PLYP-D3(BJ)": 1.0}, {"member": "e⁻ + MoO2Cl(NEt2) → MoO2(NEt2) + Cl⁻ (X = NEt2, diethylamido)", "ωB97M-V": 0.68, "PBE0-D3(BJ)": 0.83, "r²SCAN-D4": 0.91, "B2GP-PLYP-D3(BJ)": 1.02}, {"member": "e⁻ + MoO2Cl(OH) → MoO2(OH) + Cl⁻ (X = OH, hydroxo)", "ωB97M-V": 0.59, "PBE0-D3(BJ)": 0.75, "r²SCAN-D4": 0.87, "B2GP-PLYP-D3(BJ)": 0.9, "CCSD(T)": 0.73}, {"member": "e⁻ + MoO2Cl(OMe) → MoO2(OMe) + Cl⁻ (X = OMe, methoxo)", "ωB97M-V": 0.62, "PBE0-D3(BJ)": 0.77, "r²SCAN-D4": 0.89, "B2GP-PLYP-D3(BJ)": 0.93, "CCSD(T)": 0.77}, {"member": "e⁻ + MoO2Cl(OEt) → MoO2(OEt) + Cl⁻ (X = OEt, ethoxo)", "ωB97M-V": 0.62, "PBE0-D3(BJ)": 0.76, "r²SCAN-D4": 0.88, "B2GP-PLYP-D3(BJ)": 0.93, "CCSD(T)": 0.76}, {"member": "e⁻ + MoO2Cl(OiPr) → MoO2(OiPr) + Cl⁻ (X = OiPr, isopropoxo)", "ωB97M-V": 0.64, "PBE0-D3(BJ)": 0.78, "r²SCAN-D4": 0.89, "B2GP-PLYP-D3(BJ)": 0.95}, {"member": "e⁻ + MoO2Cl(OtBu) → MoO2(OtBu) + Cl⁻ (X = OtBu, tert-butoxo)", "ωB97M-V": 0.65, "PBE0-D3(BJ)": 0.79, "r²SCAN-D4": 0.91, "B2GP-PLYP-D3(BJ)": 0.96}], "agreement": {"margin": 0.05, "all methods": {"on_each_member's_sign": {"agree": 15, "disagree": 0}, "on_each_pair's_order": {"agree": 38, "disagree": 0, "too_close_to_tell": 67}}, "PBE0-D3(BJ) against ωB97M-V": {"on_each_member's_sign": {"agree": 15, "disagree": 0}, "on_each_pair's_order": {"agree": 55, "disagree": 0, "too_close_to_tell": 50}, "mean_difference": 0.145, "mean_absolute_difference_as_percent_of_the_mean_size": 22.4, "mean_absolute_difference_in_changes_between_members_as_percent_of_their_mean_size": 20.7}, "r²SCAN-D4 against ωB97M-V": {"on_each_member's_sign": {"agree": 15, "disagree": 0}, "on_each_pair's_order": {"agree": 41, "disagree": 0, "too_close_to_tell": 64}, "mean_difference": 0.249, "mean_absolute_difference_as_percent_of_the_mean_size": 38.5, "mean_absolute_difference_in_changes_between_members_as_percent_of_their_mean_size": 38.5}, "B2GP-PLYP-D3(BJ) against ωB97M-V": {"on_each_member's_sign": {"agree": 15, "disagree": 0}, "on_each_pair's_order": {"agree": 55, "disagree": 0, "too_close_to_tell": 50}, "mean_difference": 0.314, "mean_absolute_difference_as_percent_of_the_mean_size": 48.6, "mean_absolute_difference_in_changes_between_members_as_percent_of_their_mean_size": 25.8}, "CCSD(T) against ωB97M-V": {"on_each_member's_sign": {"agree": 11, "disagree": 0}, "on_each_pair's_order": {"agree": 33, "disagree": 0, "too_close_to_tell": 22}, "mean_difference": 0.146, "mean_absolute_difference_as_percent_of_the_mean_size": 22.8, "mean_absolute_difference_in_changes_between_members_as_percent_of_their_mean_size": 8.6}}}, {"quantity": "the threshold at 0 K of dissociative ionisation, in eV", "methods_and_checks": ["A threshold is the least energy that an electron has to bring for the parts at rest, with no barrier or resonance calculated, and a negative one means that the step gives out energy. Single points in PySCF, in a triple-zeta basis with diffuse functions (quadruple zeta for CCSD(T)), on ωB97X-D3(BJ) structures, with a shared spin–orbit shift and, unless the value is vertical, zero-point energy. A member may never have been made. Each ion has the lowest form that any start reached. Other isomers weren't searched for, and may lie lower. The check that follows covers only the members that are marked as within it. On 16 measured thresholds of dissociative ionisation (of halomethanes, three hydrides and three carbonyls), ωB97M-V is off by a mean of 0.25 eV (2.1%), which passes the limit of 3% that was set beforehand, as do its trends."], "members": [{"member": "e⁻ + MoO2HCl → MoO2H⁺ (rearranged) + Cl + 2 e⁻ (X = H)", "note": "MoO2H⁺ has 1 stretched or broken Mo–H bond (2.69 Å) and 1 new O–H contact at a bonding distance (0.97 Å). So this value isn't comparable with an intact ion's. ωB97M-V is 0.46 eV from CCSD(T) for this value, so the main value is unsure. CCSD(T) is unsure, since its triples move it by 0.71 eV for this value.", "ωB97M-V": 12.22, "PBE0-D3(BJ)": 12.39, "r²SCAN-D4": 12.91, "B2GP-PLYP-D3(BJ)": 12.82, "CCSD(T)": 12.68}, {"member": "e⁻ + MoO2MeCl → MoO2Me⁺ + Cl + 2 e⁻ (X = Me)", "ωB97M-V": 13.1, "PBE0-D3(BJ)": 13.09, "r²SCAN-D4": 13.15, "B2GP-PLYP-D3(BJ)": 12.95, "CCSD(T)": 13.02}, {"member": "e⁻ + MoO2EtCl → MoO2Et⁺ + Cl + 2 e⁻ (X = Et)", "ωB97M-V": 12.49, "PBE0-D3(BJ)": 12.51, "r²SCAN-D4": 12.58, "B2GP-PLYP-D3(BJ)": 12.45, "CCSD(T)": 12.47}, {"member": "e⁻ + MoO2FCl → MoO2F⁺ + Cl + 2 e⁻ (X = F)", "ωB97M-V": 13.8, "PBE0-D3(BJ)": 13.85, "r²SCAN-D4": 13.9, "B2GP-PLYP-D3(BJ)": 13.69, "CCSD(T)": 13.75}, {"member": "e⁻ + MoO2ClBr → MoO2Br⁺ + Cl + 2 e⁻ (X = Br)", "ωB97M-V": 13.42, "PBE0-D3(BJ)": 13.41, "r²SCAN-D4": 13.46, "B2GP-PLYP-D3(BJ)": 13.28, "CCSD(T)": 13.35}, {"member": "e⁻ + MoO2ClI → MoO2I⁺ + Cl + 2 e⁻ (X = I)", "ωB97M-V": 13.23, "PBE0-D3(BJ)": 13.2, "r²SCAN-D4": 13.24, "B2GP-PLYP-D3(BJ)": 13.05, "CCSD(T)": 13.11}, {"member": "e⁻ + MoO2Cl(NH2) → MoO2(NH2)⁺ + Cl + 2 e⁻ (X = NH2, amido)", "ωB97M-V": 12.81, "PBE0-D3(BJ)": 12.81, "r²SCAN-D4": 12.86, "B2GP-PLYP-D3(BJ)": 12.68, "CCSD(T)": 12.73}, {"member": "e⁻ + MoO2Cl(NMe2) → MoO2(NMe2)⁺ + Cl + 2 e⁻ (X = NMe2, dimethylamido)", "ωB97M-V": 12.34, "PBE0-D3(BJ)": 12.31, "r²SCAN-D4": 12.33, "B2GP-PLYP-D3(BJ)": 12.17, "CCSD(T)": 12.23}, {"member": "e⁻ + MoO2Cl(NEtMe) → MoO2(NEtMe)⁺ + Cl + 2 e⁻ (X = NEtMe, ethylmethylamido)", "ωB97M-V": 12.28, "PBE0-D3(BJ)": 12.22, "r²SCAN-D4": 12.24, "B2GP-PLYP-D3(BJ)": 12.08}, {"member": "e⁻ + MoO2Cl(NEt2) → MoO2(NEt2)⁺ + Cl + 2 e⁻ (X = NEt2, diethylamido)", "ωB97M-V": 12.2, "PBE0-D3(BJ)": 12.14, "r²SCAN-D4": 12.15, "B2GP-PLYP-D3(BJ)": 12.01}, {"member": "e⁻ + MoO2Cl(OH) → MoO2(OH)⁺ + Cl + 2 e⁻ (X = OH, hydroxo)", "ωB97M-V": 13.23, "PBE0-D3(BJ)": 13.26, "r²SCAN-D4": 13.31, "B2GP-PLYP-D3(BJ)": 13.11, "CCSD(T)": 13.17}, {"member": "e⁻ + MoO2Cl(OMe) → MoO2(OMe)⁺ + Cl + 2 e⁻ (X = OMe, methoxo)", "ωB97M-V": 12.91, "PBE0-D3(BJ)": 12.9, "r²SCAN-D4": 12.93, "B2GP-PLYP-D3(BJ)": 12.74, "CCSD(T)": 12.82}, {"member": "e⁻ + MoO2Cl(OEt) → MoO2(OEt)⁺ + Cl + 2 e⁻ (X = OEt, ethoxo)", "ωB97M-V": 12.8, "PBE0-D3(BJ)": 12.78, "r²SCAN-D4": 12.8, "B2GP-PLYP-D3(BJ)": 12.63, "CCSD(T)": 12.71}, {"member": "e⁻ + MoO2Cl(OiPr) → MoO2(OiPr)⁺ + Cl + 2 e⁻ (X = OiPr, isopropoxo)", "ωB97M-V": 12.73, "PBE0-D3(BJ)": 12.69, "r²SCAN-D4": 12.71, "B2GP-PLYP-D3(BJ)": 12.55}], "agreement": {"margin": 0.05, "all methods": {"on_each_member's_sign": {"agree": 14, "disagree": 0}, "on_each_pair's_order": {"agree": 81, "disagree": 7, "too_close_to_tell": 3}}, "PBE0-D3(BJ) against ωB97M-V": {"on_each_member's_sign": {"agree": 14, "disagree": 0}, "on_each_pair's_order": {"agree": 86, "disagree": 2, "too_close_to_tell": 3}, "mean_difference": 0.0, "mean_absolute_difference_as_percent_of_the_mean_size": 0.3, "mean_absolute_difference_in_changes_between_members_as_percent_of_their_mean_size": 10.2}, "r²SCAN-D4 against ωB97M-V": {"on_each_member's_sign": {"agree": 14, "disagree": 0}, "on_each_pair's_order": {"agree": 81, "disagree": 5, "too_close_to_tell": 5}, "mean_difference": 0.0721, "mean_absolute_difference_as_percent_of_the_mean_size": 0.7, "mean_absolute_difference_in_changes_between_members_as_percent_of_their_mean_size": 25.1}, "B2GP-PLYP-D3(BJ) against ωB97M-V": {"on_each_member's_sign": {"agree": 14, "disagree": 0}, "on_each_pair's_order": {"agree": 81, "disagree": 7, "too_close_to_tell": 3}, "mean_difference": -0.0964, "mean_absolute_difference_as_percent_of_the_mean_size": 1.4, "mean_absolute_difference_in_changes_between_members_as_percent_of_their_mean_size": 25.6}, "CCSD(T) against ωB97M-V": {"on_each_member's_sign": {"agree": 11, "disagree": 0}, "on_each_pair's_order": {"agree": 49, "disagree": 2, "too_close_to_tell": 4}, "mean_difference": -0.0282, "mean_absolute_difference_as_percent_of_the_mean_size": 0.9, "mean_absolute_difference_in_changes_between_members_as_percent_of_their_mean_size": 22.1}}}, {"quantity": "the threshold at 0 K of dissociative attachment, with the electron on what remains, in eV", "methods_and_checks": ["A threshold is the least energy that an electron has to bring for the parts at rest, with no barrier or resonance calculated, and a negative one means that the step gives out energy. Single points in PySCF, in a triple-zeta basis with diffuse functions (quadruple zeta for CCSD(T)), on ωB97X-D3(BJ) structures, with a shared spin–orbit shift and, unless the value is vertical, zero-point energy. A member may never have been made. Each ion has the lowest form that any start reached. Other isomers weren't searched for, and may lie lower. Thresholds of attachment aren't checked against measurements."], "members": [{"member": "e⁻ + MoO2HCl → MoO2H⁻ + Cl (X = H)", "ωB97M-V": 2.09, "PBE0-D3(BJ)": 2.22, "r²SCAN-D4": 2.46, "B2GP-PLYP-D3(BJ)": 2.57, "CCSD(T)": 2.3}, {"member": "e⁻ + MoO2MeCl → MoO2Me⁻ + Cl (X = Me)", "note": "The singlet of MoO2Me⁻ lies too close to its triplet to be sure of its spin.", "ωB97M-V": 2.47, "PBE0-D3(BJ)": 2.63, "r²SCAN-D4": 2.91, "B2GP-PLYP-D3(BJ)": 2.95, "CCSD(T)": 2.67}, {"member": "e⁻ + MoO2EtCl → MoO2Et⁻ (rearranged) + Cl (X = Et)", "note": "MoO2Et⁻ has 1 stretched or broken C–H bond (2.46 Å). So this value isn't comparable with an intact ion's.", "ωB97M-V": 1.49, "PBE0-D3(BJ)": 1.68, "r²SCAN-D4": 1.81, "B2GP-PLYP-D3(BJ)": 1.76, "CCSD(T)": 1.56}, {"member": "e⁻ + MoO2FCl → MoO2F⁻ + Cl (X = F)", "ωB97M-V": 1.83, "PBE0-D3(BJ)": 2.11, "r²SCAN-D4": 2.37, "B2GP-PLYP-D3(BJ)": 2.23, "CCSD(T)": 1.93}, {"member": "e⁻ + MoO2ClBr → MoO2Br⁻ + Cl (X = Br)", "note": "The singlet of MoO2Br⁻ lies too close to its triplet to be sure of its spin.", "ωB97M-V": 1.44, "PBE0-D3(BJ)": 1.66, "r²SCAN-D4": 1.98, "B2GP-PLYP-D3(BJ)": 2.02, "CCSD(T)": 1.7}, {"member": "e⁻ + MoO2ClI → MoO2I⁻ + Cl (X = I)", "ωB97M-V": 1.3, "PBE0-D3(BJ)": 1.54, "r²SCAN-D4": 1.86, "B2GP-PLYP-D3(BJ)": 1.94, "CCSD(T)": 1.6}, {"member": "e⁻ + MoO2Cl(NH2) → MoO2(NH2)⁻ + Cl (X = NH2, amido)", "ωB97M-V": 2.49, "PBE0-D3(BJ)": 2.8, "r²SCAN-D4": 3.04, "B2GP-PLYP-D3(BJ)": 2.89, "CCSD(T)": 2.58}, {"member": "e⁻ + MoO2Cl(NMe2) → MoO2(NMe2)⁻ + Cl (X = NMe2, dimethylamido)", "ωB97M-V": 2.63, "PBE0-D3(BJ)": 2.94, "r²SCAN-D4": 3.16, "B2GP-PLYP-D3(BJ)": 3.07, "CCSD(T)": 2.75}, {"member": "e⁻ + MoO2Cl(NEtMe) → MoO2(NEtMe)⁻ + Cl (X = NEtMe, ethylmethylamido)", "note": "ωB97M-V lies 0.31 eV outside the other functionals' range for this value, so the main value is unsure. In smaller compounds of transition metals where it did so, CCSD(T) usually lay towards the others.", "ωB97M-V": 2.61, "PBE0-D3(BJ)": 2.92, "r²SCAN-D4": 3.12, "B2GP-PLYP-D3(BJ)": 3.06}, {"member": "e⁻ + MoO2Cl(NEt2) → MoO2(NEt2)⁻ + Cl (X = NEt2, diethylamido)", "note": "ωB97M-V lies 0.31 eV outside the other functionals' range for this value, so the main value is unsure. In smaller compounds of transition metals where it did so, CCSD(T) usually lay towards the others.", "ωB97M-V": 2.63, "PBE0-D3(BJ)": 2.95, "r²SCAN-D4": 3.14, "B2GP-PLYP-D3(BJ)": 3.09}, {"member": "e⁻ + MoO2Cl(OH) → MoO2(OH)⁻ + Cl (X = OH, hydroxo)", "ωB97M-V": 2.2, "PBE0-D3(BJ)": 2.51, "r²SCAN-D4": 2.78, "B2GP-PLYP-D3(BJ)": 2.6, "CCSD(T)": 2.29}, {"member": "e⁻ + MoO2Cl(OMe) → MoO2(OMe)⁻ + Cl (X = OMe, methoxo)", "ωB97M-V": 2.3, "PBE0-D3(BJ)": 2.61, "r²SCAN-D4": 2.89, "B2GP-PLYP-D3(BJ)": 2.74, "CCSD(T)": 2.42}, {"member": "e⁻ + MoO2Cl(OEt) → MoO2(OEt)⁻ + Cl (X = OEt, ethoxo)", "ωB97M-V": 2.29, "PBE0-D3(BJ)": 2.61, "r²SCAN-D4": 2.87, "B2GP-PLYP-D3(BJ)": 2.73, "CCSD(T)": 2.41}, {"member": "e⁻ + MoO2Cl(OiPr) → MoO2(OiPr)⁻ + Cl (X = OiPr, isopropoxo)", "note": "ωB97M-V lies 0.32 eV outside the other functionals' range for this value, so the main value is unsure. In smaller compounds of transition metals where it did so, CCSD(T) usually lay towards the others.", "ωB97M-V": 2.33, "PBE0-D3(BJ)": 2.65, "r²SCAN-D4": 2.91, "B2GP-PLYP-D3(BJ)": 2.78}], "agreement": {"margin": 0.05, "all methods": {"on_each_member's_sign": {"agree": 14, "disagree": 0}, "on_each_pair's_order": {"agree": 78, "disagree": 2, "too_close_to_tell": 11}}, "PBE0-D3(BJ) against ωB97M-V": {"on_each_member's_sign": {"agree": 14, "disagree": 0}, "on_each_pair's_order": {"agree": 80, "disagree": 0, "too_close_to_tell": 11}, "mean_difference": 0.266, "mean_absolute_difference_as_percent_of_the_mean_size": 12.4, "mean_absolute_difference_in_changes_between_members_as_percent_of_their_mean_size": 13.7}, "r²SCAN-D4 against ωB97M-V": {"on_each_member's_sign": {"agree": 14, "disagree": 0}, "on_each_pair's_order": {"agree": 79, "disagree": 0, "too_close_to_tell": 12}, "mean_difference": 0.514, "mean_absolute_difference_as_percent_of_the_mean_size": 23.9, "mean_absolute_difference_in_changes_between_members_as_percent_of_their_mean_size": 16.6}, "B2GP-PLYP-D3(BJ) against ωB97M-V": {"on_each_member's_sign": {"agree": 14, "disagree": 0}, "on_each_pair's_order": {"agree": 81, "disagree": 1, "too_close_to_tell": 9}, "mean_difference": 0.452, "mean_absolute_difference_as_percent_of_the_mean_size": 21.0, "mean_absolute_difference_in_changes_between_members_as_percent_of_their_mean_size": 17.3}, "CCSD(T) against ωB97M-V": {"on_each_member's_sign": {"agree": 11, "disagree": 0}, "on_each_pair's_order": {"agree": 50, "disagree": 0, "too_close_to_tell": 5}, "mean_difference": 0.153, "mean_absolute_difference_as_percent_of_the_mean_size": 7.5, "mean_absolute_difference_in_changes_between_members_as_percent_of_their_mean_size": 16.0}}}]}